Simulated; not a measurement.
{"formula": "Ag2AlAsS4", "space_group": "P1", "property": "band gap under pressure", "method": {"name": "r²SCAN, from cells of slightly less and more volume with the shape and atoms relaxed, at 0 K", "program": "dft", "known_error": "In our tests of r²SCAN on nine mostly stiff crystals without moments, the gap's dE/d ln V was on average 1.0 eV from the measured one and its dE/dP 7 meV per GPa, though a soft crystal's error per GPa can be many times that."}, "notes": ["The remaining notes are on the crystal's structure and ground state.", "r²SCAN puts Cu's and Ag's filled d levels too high, so such a compound's gap is typically 0.6 to 1.1 eV too narrow, and can close."], "caution": "Some of these results are doubtful; see the notes after them.", "structure": {"cell": {"a": 5.193, "b": 6.283, "c": 6.364, "alpha": 71.73, "beta": 67.52, "gamma": 88.49}, "sites": [["Ag", "1a", 0, 0, 0], ["Ag", "1a", 0.1957, 0.6367, 0.5636], ["Al", "1a", 0.4594, 0.4961, 0.0044], ["As", "1a", 0.6971, 0.2619, 0.4622], ["S", "1a", 0.1368, 0.186, 0.2536], ["S", "1a", 0.3862, 0.8097, 0.7777], ["S", "1a", 0.6532, 0.6141, 0.2235], ["S", "1a", 0.8047, 0.3361, 0.7593]], "relaxed_in": "r²SCAN", "starting_structure": "a calculated one from the Alexandria database"}, "values": {"gap_slope_with_pressure_meV_per_GPa": null, "gap_slope_with_log_volume_eV": null, "least_direct_gap_slope_with_log_volume_eV": null, "hydrostatic_bulk_modulus_GPa": null}, "ground_state": {"method": "r²SCAN", "program": "dft", "energy_above_hull_meV_per_atom": 104, "band_gap_eV": 1.77, "magnetic_order": "none"}, "notes_on_the_results": {"notes": ["Under pressure the cell's shape doesn't follow smoothly, so the numbers that follow may be far off, and don't count as results. With 2% less and more volume (steps of 0.02 in ln V), and the shape and atoms relaxed, the pressure changes by −0.69 and −0.56 GPa, which is a bulk modulus of −3.2 GPa. Each 1% of volume changes a by 0.72%, b by 0.23% and c by −0.15%, and the angles too. The r²SCAN gap changes by −56 meV when squeezed and by +32 meV when stretched. Those make no single slope. The squeezed side alone gives a dE/d ln V of 2.79 eV and the stretched side 1.60, and neither counts as a result. The least direct gap changes by −123 meV when squeezed and by +44 meV when stretched. Those make no single slope. The squeezed side alone gives a dE/d ln V of 6.13 eV and the stretched side 2.22, and neither counts as a result."]}, "run_times": {"this_property": ["r²SCAN relaxation in a fixed cell, 11 runs (8 atoms, 240 k-points): from 19 s (4 steps) to 87 s (9 steps) on 16 vCPUs, summing to 10 min.", "r²SCAN single point with band energies, 3 runs (8 atoms, 60 k-points, bands at 109 k-points): 48 to 49 s each on 4 vCPUs (Intel Xeon), summing to 2.4 min.", "Together these used 2.9 vCPU-hours."]}}